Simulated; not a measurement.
{"material": "amorphous Si₅₀Na₃₅K₁₅ oxide", "nominal_atomic_percent": {"K": 6.67, "Na": 15.56, "O": 55.56, "Si": 22.22}, "how_its_cells_were_made": "The learned potential PET-MAD-S 1.6 cooled 6 melts of about 99 atoms (starting temperature 3500 to 3800 K) at 76 to 84 K/ps, with its pressure corrected to DFT's, to 45% of their starting temperature, and then to 300 K in a few ps. VASP, in r²SCAN+rVV10 without spin, then relaxed each glass's atoms and volume at 0 K. Springs kept the hot anions from pairing. So fast a quench leaves more disorder than a real glass has, and the composition may really crystallise or unmix.", "cell": "Number 6 of 6. One cell's values scatter about the glass's.", "atoms_in_the_cell": {"K": 7, "Na": 15, "O": 55, "Si": 22}, "structure": {"method": "A learned potential's quench, last relaxed in r²SCAN+rVV10 by our DFT code.", "cubic_cell_side_angstrom": 11.729, "positions_angstrom": {"K": [[7.43, 7.72, 2.13], [9.85, 5.75, 10.79], [7.13, 7.17, 6.36], [1.56, 9.92, 8.73], [3.74, 4.9, 2.31], [6.35, 3.16, 9.26], [2.74, 2.78, 7.25]], "Na": [[5.15, 0.28, 3.24], [11.54, 1.63, 4.87], [0.04, 3.46, 10.56], [2.25, 1.89, 2.31], [7.39, 10.46, 5.5], [1.19, 4.65, 5.16], [4.53, 8.76, 8.13], [4.61, 10.31, 0.24], [9.87, 2.45, 0.87], [9.2, 0.85, 9.65], [1.46, 5.25, 8.62], [8.48, 1.96, 3.77], [4.32, 9.03, 4.62], [9.31, 10.97, 3.58], [4.77, 5.42, 5.76]], "O": [[6.07, 4.06, 6.9], [1.85, 9.9, 5.11], [7.52, 1.9, 6.14], [11.61, 10.58, 11.03], [1.1, 8.46, 3.11], [2.18, 3.3, 9.9], [6.7, 9.41, 0.26], [7.67, 2.25, 1.37], [10.92, 10.51, 1.87], [3.86, 11.54, 7.42], [11.14, 4.18, 1.04], [11.69, 8.29, 0.68], [9.36, 9.31, 0.08], [4.4, 2.32, 2.42], [0.8, 0.63, 0.99], [4.04, 10.42, 9.78], [0.95, 0.08, 3.5], [8.56, 8.93, 4.32], [3.31, 1.77, 0.13], [4.17, 7.53, 6.24], [2.23, 7.54, 8.1], [1.64, 0.67, 10.22], [2.94, 0.51, 5.06], [10.35, 7.61, 2.82], [7.38, 0.06, 2.8], [8.16, 11.69, 0.19], [1.46, 3.81, 2.91], [5.29, 10.98, 5.23], [0.77, 6.16, 2.01], [11.14, 8.76, 5.07], [6.7, 4.63, 1.98], [11.03, 4.83, 3.76], [6.2, 6.04, 4.09], [9.6, 0.6, 5.39], [10.92, 4.37, 8.64], [6.14, 0.11, 8.83], [3.34, 10.61, 2.95], [4.93, 1.81, 6.04], [10.87, 1.43, 10.84], [9.81, 4.26, 6.12], [6.74, 9.49, 7.58], [8.1, 10.3, 9.77], [9.69, 2.16, 7.67], [7.94, 4.2, 11.3], [8.4, 11.64, 7.64], [5.67, 0.64, 0.78], [4.03, 1.44, 9.4], [1.6, 7.29, 5.45], [6.27, 3.33, 4.33], [8.48, 4.52, 3.85], [2.71, 5.31, 6.66], [0.3, 3.0, 6.56], [10.48, 1.24, 2.7], [5.54, 3.2, 0.13], [9.55, 6.61, 5.11]], "Si": [[7.03, 3.64, 0.71], [2.33, 11.09, 4.05], [0.32, 0.46, 11.15], [10.88, 9.69, 0.46], [11.6, 0.24, 2.27], [7.96, 10.12, 11.39], [9.75, 5.04, 4.72], [6.21, 2.84, 5.92], [2.75, 1.9, 10.33], [7.24, 0.65, 1.35], [4.34, 0.29, 5.93], [10.71, 3.49, 7.32], [6.87, 4.69, 3.62], [0.11, 7.6, 2.15], [8.87, 1.15, 6.66], [0.21, 4.61, 2.34], [4.51, 11.66, 8.93], [9.85, 8.03, 4.36], [0.99, 8.58, 4.74], [2.73, 6.93, 6.7], [4.72, 2.01, 0.92], [7.28, 10.71, 8.41]]}}, "density": {"method": "The volume that VASP's r²SCAN+rVV10 gave after the learned potential's quench.", "known_error": "It was 4% from the measured density (root mean square) in 45 oxide glasses and dense films.", "caution": "Some of these results are doubtful; see the notes after them.", "g_per_cm3": 2.18, "notes_on_the_results": {"caution": ["In this cell, 8.1% of the volume lies over 2.2 Å from any atom, where another cell of this glass has 1%. Such holes can put the density, the conductivity and the dielectric constants far under a dense film's."]}}, "thermal_conductivity": {"method": "Calculated by the harmonic theory of Allen and Feldman, in r²SCAN+rVV10 without spin, by our plane-wave PAW DFT code. That relaxed the cell's atoms again at its volume, to 0.003 eV/Å, and found its force constants by perturbation theory, at 500 eV and Γ. They were interpolated to 4×4×4 wavevectors, with the long-ranged forces of the Born charges. A mode's diffusivity sums its couplings to the others by the heat flux, and we gave that sum's delta function a Gaussian's standard deviation of 1.2 meV, which is four spacings of the lower half of the modes. The modes have Bose–Einstein statistics, and the structure is frozen at every temperature. Anharmonicity, the long free paths of sound waves, any electrons' heat and a film's interfaces are left out.", "known_error": "It usually reads low, and it failed its check on films. For about 55 bulk oxide glasses at room temperature, it gave a median 0.8 of the measured value, and 0.65 to 1.1 for eight in ten. About a quarter of those were measured as diffusivities, which we multiplied by our own heat capacities. For 19 oxide and nitride films the median was 0.8 too, but that range was 0.5 to 1.6, and it predicted the changes between one laboratory's films no better than assuming none. In–Zn and In–Ga–Zn oxides read 0.45 to 0.75, and no oxide of Hf or Zr could be checked. Other temperatures are nearly unchecked, and the cold values can be much lower still, as Si₃N₄'s was at 100 K.", "at_300_k_w_per_m_k": 0.633, "along_x_y_and_z_at_300_k_w_per_m_k": [0.704, 0.542, 0.653], "by_temperature_w_per_m_k": {"100 K": 0.375, "150 K": 0.482, "200 K": 0.55, "250 K": 0.597, "300 K": 0.633, "400 K": 0.682, "500 K": 0.714, "600 K": 0.735}}, "dielectric_response": {"method": "Perturbation theory in r²SCAN+rVV10 by our DFT code, on a shifted 2×2×2 mesh, with the ions' part from the harmonic modes at Γ. One soft mode can dominate that part in a cell.", "known_error": "These weren't themselves checked against measurements. In 356 oxide cells both constants were a median 2% above those of a method in VASP, whose static constant erred by about 25% against measured oxides. That one was 1.6 to 1.8 times too high for five of nine films with much La or Zr, and only 0.4 to 0.6 of the four highest measured constants, those of Nb₂O₅, SrTa₂O₆, LaLuO₃ and a bismuth borate.", "electronic_dielectric_constant": 2.1, "static_dielectric_constant": 5.92, "mean_born_charges_e": {"K": 1.16, "Na": 1.0, "O": -1.57, "Si": 2.88}}, "run_times": ["r²SCAN+rVV10 relaxation, perturbation theory with a field and Allen–Feldman sums in our DFT code (99 atoms): 651 s on 16 vCPUs (AMD EPYC)."]}